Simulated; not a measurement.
{"title": "A matched pair for the selective deposition of HfO₂: HfCp₂Me₂, with AcOH as the inhibitor, on Cu(111) and on HfO₂", "precursor": "HfCp₂Me₂ [bis(cyclopentadienyl)dimethylhafnium]", "inhibitor": "AcOH [acetic acid]", "co-reactant": "H₂O [water]", "series": ["Selective deposition: each precursor, after AcOH [acetic acid], on two surfaces. The first is bare Cu(111), and the second is amorphous HfO₂ with 6.7 OH per nm²", "Selective deposition: HfCp₂Me₂ [bis(cyclopentadienyl)dimethylhafnium], after each inhibitor, on two surfaces. The first is bare Cu(111), and the second is amorphous HfO₂ with 6.7 OH per nm²"], "method": "Plane-wave PAW DFT, on periodic slabs. Learned potentials quenched any glass and proposed the poses and paths, and r²SCAN+rVV10 refined the lowest, so it gives the structures, bond lengths and charges. The other functionals' energies are single points on those structures, with hybrids only where the slab has a gap. A lower pose or path may exist, and only a few sorts of first reaction were searched. On a layer those were up to three sorts at what is left of the surface, and one attack on the inhibitor.", "known_errors": "Such calculations failed our test of whether they predict a measured selectivity. A kinetic rule, which we fixed beforehand, turned their energies into a call of growth on one surface, on the other, or with no selectivity. It was right for 22 of 50 published cases (44%), where always saying “no selectivity” is right for 25. Of the 25 selective cases it got 6 and had 3 backwards, and it called 9 of the other 25 selective. Where all the functionals agreed it was right for 19 of 38. On 24 further cases it got 11, as does that same guess. This tests the slabs, the energies and that rule together, and says nothing of any one energy's accuracy. The simpler comparisons of rates that are given here weren't tested themselves, and neither they nor the methods' agreement should be read as a forecast of whether or where a film grows. Each surface is one small, ideal patch, which is taken to stay as it is. A rate is that of the most reactive site that was found, however scarce, so a face with few such sites can seem as reactive as one with many. Steps, grain boundaries, dirt, later reactions, the precursor's decomposition in the gas and the growth of nuclei are left out, so a ratio of first steps' rates isn't a film's selectivity. This method's transition states missed our check against measurements: r²SCAN+rVV10 put 18 of 19, mostly of small molecules on silicon and metals, lower against the gas than experiments do, and was off by 0.38 eV on average (76% of their mean size, or 3.7 decades in a rate at 250 °C), and rev-vdW-DF2 by 0.30 eV (59%). A second check judged r²SCAN+rVV10's mean errors by pass marks that we fixed beforehand. Its measurements are mostly of small molecules, and its desorptions mostly of weakly bound ones, near 200 K. The 55 free-energy barriers to desorption from metals were 22% off, mostly too high, which passes, but is no better than guessing one value for all (rev-vdW-DF2 was 30% off, mostly too low, and misses). Without Au and Ag r²SCAN+rVV10's error is 32%, which would miss. The 31 on bare oxides and graphite were 18% off, which passes (rev-vdW-DF2 was 29% off, and misses). The 20 prefactors of desorption were 1.5 decades off, mostly too high, which only just passes, but is no better than guessing one value for all. The 16 free-energy barriers to a first reaction on metals were 26% off, mostly too low, which misses (rev-vdW-DF2 was 26% off, mostly too low, and misses). The 14 free-energy barriers to a layer's decomposition on metals were 51% off, mostly too high, which misses, and is no better than guessing one value for all (rev-vdW-DF2 was 50% off, and misses). The worst was four times too high, in a perfect layer that left its fragments no free site, and 3 more layers gave no value. The 10 chances that a precursor reacts at a collision were 4.2 decades off, too high in 8, which misses, and is no better than guessing one value for all (rev-vdW-DF2 was 4.0 decades off, too high in 8, and misses). About half of those references are our estimates from the dose that saturates a face, whereas the calculation is for its best site. The 12 chances that H₂ or CH₄ reacts at a collision with a metal were 1.6 decades off, too high in 12, which passes (rev-vdW-DF2 was 1.0 decades off, too high in 10, and passes). The 43 full layers' densities were 27% off, which misses. On metals the outcome was right for 42 of 43 molecules that react on heating, and 18 of 27 that leave whole, which misses. Another 5 of its slowest cases hadn't ended. No rate was checked for a precursor of Mo, Ru or Hf, on a native oxide, or for any precursor on a layer.", "definitions": "Energies are electronic ones, in eV, with no zero-point term. A binding energy, a top and a reaction energy count from the surface and the molecule apart, and are negative where they lie lower. A reaction's top is its highest saddle, or what stands in for one, and its products may lie higher still. Its barrier is that top above the whole molecule's bound state, as it's given. No barrier was searched between that state and the gas or a path's start, so the desorption barrier is taken as the binding's size. A reaction's values are those of the site where its path was followed, and its product may lie lower at another. A table of the fastest reaction's rates takes each method's own fastest at each temperature. But on a layer each reaction's way in from the gas was followed too, and gives the top where it's the harder step. A layer's loss counts from the intact layer, with any co-reactant apart. It's that of one of the better-held molecules, so a weaker one may go sooner, and the last ones later. A method that has no value for it is given r²SCAN+rVV10's in the fates. Those and the uptakes are a freshly dosed layer's, before any co-reactant. A star marks what is bound to the surface, and ·H a molecule or ligand that has taken up a hydrogen.", "rates": {"about": "Rates are by transition-state theory, from each named method's energies on r²SCAN+rVV10's structures, with a value for each temperature. The spread is the range of the methods' logarithms. rev-vdW-DF2 and optB88-vdW are close kin, so their agreement shows little. Gases are ideal, with their translation, rigid rotation, symmetry number and spin. Calculated vibrations are r²SCAN+rVV10's harmonic ones, of the whole molecule and of the surface's light atoms that it engages. A small imaginary one counts as real, and any under 50 cm⁻¹ is raised to that. Estimated vibrations come from a rule of ours, which turns a gas's rigid motions into soft vibrations and is fitted to calculated ones, so their prefactors are only typical ones. On 919 calculated states, most of them outside that fit, it misses the free energy's thermal part by 12% on average (about 13-fold in a rate at 280 °C), and by far more with bulky ligands, so it's shifted to match a like calculated state where there is one. For a bulky precursor that is bonded or reacting on an insulator's layer, that shift instead comes from fits of ours to how tightly its structure is held, made on about 4,000 calculated states. With each face left out in turn, they miss those states' thermal part by 5% on average (about threefold in a rate at 250 °C). They're less sure in the most crowded states, and at a top that is no saddle. On a conductor's layer the same fits are used, and are less sure, since they were made on insulators. They're corrected there by half of their mean miss on the clean face, for that precursor or else for others. Every site is taken to cover 0.2 nm², to match the calculated one, to ignore its neighbours and to trap each molecule that strikes it while it's empty. Desorption follows from that by detailed balance. “At once” marks a constant over kT/h, about 10¹³ s⁻¹, where this theory fails and no spread is given. A reaction's rate is how fast an unreacted site is converted for good, if that were its only reaction. A product can fall back until its by-product leaves, or until a further step uses it up, which is assumed to take a second. Only the time that a site spends unreacted is counted, so a rate can exceed that step's. A reaction with no barrier, whose product lies below the bound molecule, is taken straight from the gas, with no wait as that molecule, so its rate is an upper limit. A layer's group that leaves as a molecule counts as lost only once it's in the gas. An H atom that splits off an arriving molecule on a metal is assumed not to return. The rate includes the wait for a molecule, so it can't exceed the collisions, and methods that all reach that limit may still differ on the barrier. Tunnelling, other conformers and a weakly bound molecule's free gliding are left out, so the spread isn't the whole error. These are single steps on an ideal face, and not rates of growth.", "celsius": [150, 250, 350], "pressures_Pa": {"precursor": 10, "inhibitor": 100, "co-reactant": 100}}, "surfaces": {"Cu(111)": {"is": "bare Cu(111)", "work_function_eV": {"r²SCAN+rVV10": 4.93}}, "HfO₂": {"is": "amorphous HfO₂ with 6.7 OH per nm²", "note": "This is one patch of 1.2 nm² of one glass, whose sites differ from each other and from other patches'.", "slab's_band_edges_from_the_vacuum_eV": {"r²SCAN+rVV10": {"highest_filled": -5.69, "lowest_empty": -1.4}, "HSE06-D3(BJ)": {"highest_filled": -6.39, "lowest_empty": -1.07}}}}, "precursor_on_the_clean_surfaces": {"Cu(111)": {"cell": "0.88 nm², 64 atoms before the gas, 4×4 k-points and 510 eV", "whole_molecule": {"shortest_distances_Å": {"its H to the face's Cu": 1.99}, "bader_charge_of_the_bound_molecule_e": 0.03, "binding_energy_eV": {"r²SCAN+rVV10": -0.93, "rev-vdW-DF2": -0.69, "optB88-vdW": -0.87, "spread": "0.24 eV (26%)"}, "vibrations": "calculated", "desorption": {"log10_prefactor_per_second_at_250_C": 17.3, "log10_rate_constant_per_second": {"r²SCAN+rVV10": [7.1, 9.0, 10.4], "rev-vdW-DF2": [9.9, 11.3, 12.3], "optB88-vdW": [7.8, 9.7, 10.9], "spread": [2.8, 2.3, 1.9]}}}, "fastest_reaction_by_r²SCAN+rVV10_at_250_C": {"equation": "HfCp₂Me₂ → C₁₂H₁₅Hf* + H*, by C–H scission", "doubts": ["Some of these results are doubtful; see the notes after them."], "sort": "scission of one of its C–H bonds", "lengths_at_its_top_Å": {"C–H, parting": 1.7}, "bader_charge_of_the_gas's_atoms_at_its_end_e": -0.74, "reaction_energy_eV": {"r²SCAN+rVV10": -0.82, "rev-vdW-DF2": -0.26, "optB88-vdW": -0.34, "spread": "0.56 eV (68%)"}, "vibrations": "calculated", "log10_prefactor_per_second_at_250_C": 12.9, "notes_on_the_results": {"doubts": ["By r²SCAN+rVV10 at 250 °C its H could return within a second, so its rate holds only if that H is carried off.", "Its reaction energy is that of a lower form of the product, to which no way was calculated."]}}, "other_reactions": [{"equation": "HfCp₂Me₂ → HfC₁₁H₁₃* + CH₃*", "doubts": ["Some of these results are doubtful; see the notes after them."], "r²SCAN+rVV10": {"reaction_energy_eV": -0.92}, "notes_on_the_results": {"doubts": ["Its top is a constrained structure, and no saddle.", "At 250 °C its product mostly falls back.", "On its path the molecule comes near its periodic image, so the values include that contact."]}}, {"equation": "HfCp₂Me₂ → Hf(C₅H₅)₂Me* + Me*", "doubts": ["Its top is the highest structure on the lowest way through all that DFT's search calculated, and may be no true saddle.", "Some of these results are doubtful; see the notes after them."], "r²SCAN+rVV10": {"reaction_energy_eV": -0.95}, "notes_on_the_results": {"doubts": ["At 250 °C its product mostly falls back.", "Its top has no imaginary vibration among the atoms that were moved, so it's very flat, or needs more of the face to move."]}}, {"equation": "HfCp₂Me₂ → Hf(C₅H₅)Me₂* + C₅H₅*", "doubts": ["Some of these results are doubtful; see the notes after them."], "r²SCAN+rVV10": {"reaction_energy_eV": -0.96}, "notes_on_the_results": {"doubts": ["At 250 °C its product mostly falls back.", "On its path the molecule comes near its periodic image, so the values include that contact."]}}]}}, "inhibitor_on_the_clean_surfaces": {"Cu(111)": {"cell": "0.88 nm², 64 atoms before the gas, 4×4 k-points and 540 eV", "whole_molecule": {"shortest_distances_Å": {"its O to the face's Cu": 2.08}, "bader_charge_of_the_bound_molecule_e": -0.03, "binding_energy_eV": {"r²SCAN+rVV10": -0.67, "rev-vdW-DF2": -0.47, "optB88-vdW": -0.52, "spread": "0.20 eV (30%)"}, "vibrations": "calculated", "desorption": {"log10_prefactor_per_second_at_250_C": 16.1, "log10_rate_constant_per_second": {"r²SCAN+rVV10": [9.0, 10.4, 11.3], "rev-vdW-DF2": [11.4, 12.3, 12.9], "optB88-vdW": [10.8, 11.8, 12.5], "spread": [2.4, 1.9, 1.6]}}}, "fastest_reaction_by_r²SCAN+rVV10_at_250_C": {"equation": "AcOH → OAc* + H*, by O–H scission", "doubts": ["Some of these results are doubtful; see the notes after them."], "sort": "scission of its O–H bond", "lengths_at_its_top_Å": {"O–H, parting": 1.51}, "bader_charge_of_the_gas's_atoms_at_its_end_e": -0.95, "reaction_energy_eV": {"r²SCAN+rVV10": -1.16, "rev-vdW-DF2": -0.72, "optB88-vdW": -0.79, "spread": "0.44 eV (38%)"}, "vibrations": "calculated", "log10_prefactor_per_second_at_250_C": 13.1, "notes_on_the_results": {"doubts": ["By r²SCAN+rVV10 at 250 °C its H could return within a second, so its rate holds only if that H is carried off."]}}, "other_reactions": [{"equation": "AcOH → C₂H₃O₂* + H*, by C–H scission", "r²SCAN+rVV10": {"reaction_energy_eV": -0.23}}]}, "HfO₂": {"cell": "1.19 nm², 105 atoms before the gas, 1×1 k-points and 540 eV", "whole_molecule": {"shortest_distances_Å": {"its O to the face's Hf": 2.34, "its H to the face's O": 1.51}, "its_most_stretched_bond": "O–H, by 7%", "bader_charge_of_the_bound_molecule_e": -0.03, "binding_energy_eV": {"r²SCAN+rVV10": -1.33, "rev-vdW-DF2": -1.14, "optB88-vdW": -1.29, "HSE06-D3(BJ)": -1.31, "ωB97M-V": -1.31, "spread": "0.19 eV (14%)"}, "vibrations": "calculated", "desorption": {"log10_prefactor_per_second_at_250_C": 17.5, "log10_rate_constant_per_second": {"r²SCAN+rVV10": [2.5, 7.3], "rev-vdW-DF2": [4.8, 7.2, 8.9], "optB88-vdW": [3.0, 5.8, 7.7], "HSE06-D3(BJ)": [2.8, 5.6, 7.5], "ωB97M-V": [2.7, 5.6, 7.5]}}}, "fastest_reaction_by_r²SCAN+rVV10_at_250_C": {"equation": "OH* + AcOH → OAc* + H₂O", "sort": "condensation of its O–H with the face's O–H group", "lengths_at_its_top_Å": {"O–H, parting": 1.2, "H–O, forming": 1.23, "Hf–O, forming": 2.49}, "reaction_energy_with_the_by_product_in_the_gas_eV": {"r²SCAN+rVV10": -0.66, "rev-vdW-DF2": -0.55, "optB88-vdW": -0.63, "HSE06-D3(BJ)": -0.63, "ωB97M-V": -0.67, "spread": "0.12 eV (18%)"}, "desorption_barrier_of_the_by_product_eV": {"r²SCAN+rVV10": 0.53, "rev-vdW-DF2": 0.41, "optB88-vdW": 0.46, "HSE06-D3(BJ)": 0.51, "ωB97M-V": 0.46, "spread": "0.12 eV (23%)"}, "vibrations": "calculated and estimated", "log10_prefactor_per_second_at_250_C": 13.1}, "other_reactions": [{"equation": "AcOH → OAc* + H*, by O–H scission", "r²SCAN+rVV10": {"reaction_energy_eV": -1.57}, "notes_on_the_results": {"doubts": ["No barrier was found.", "At 250 °C its product mostly falls back."]}}]}}, "inhibitor_layers": {"Cu(111)": {"form": "a layer of C₂H₃O₂ from AcOH, held by O–Cu bonds (AcOH → C₂H₃O₂* + ½ H₂)", "molecules_in_the_cell": 10, "molecules_per_nm2": 6.7, "height_Å": 4.5, "bonds_to_the_face": {"O–Cu": {"for_each_molecule": 2.2, "mean_Å": 2.01}}, "share_of_the_face_hidden_from_above": 0.97, "widest_opening_from_above_Å": 0.6, "widest_opening_with_one_missing_Å": 2.1, "energy_of_adding_the_first_eV": {"r²SCAN+rVV10": -0.81, "rev-vdW-DF2": -0.52, "optB88-vdW": -0.62, "spread": "0.29 eV (36%)"}, "loss_by_heat": {"equation": "C₂H₃O₂* → C₂H₃O* + O*", "doubts": ["An acid's layer on a metal may also decompose by C–H scission, which wasn't searched, and so may go far sooner than this.", "Some of these results are doubtful; see the notes after them."], "reaction_energy_eV": {"r²SCAN+rVV10": 2.23, "rev-vdW-DF2": 2.28, "optB88-vdW": 2.32, "spread": "0.09 eV (4%)"}, "vibrations": "calculated and estimated", "log10_rate_of_crossing_its_top_per_molecule_per_second": {"r²SCAN+rVV10": [-14.0, -8.8, -5.3], "rev-vdW-DF2": [-14.0, -8.8, -5.3], "optB88-vdW": [-14.5, -9.2, -5.6], "spread": [0.5, 0.4, 0.3]}, "notes_on_the_results": {"doubts": ["By r²SCAN+rVV10 at 250 °C its product mostly falls back, so its rate of crossing is an upper limit on its decomposing by this path.", "In C₂H₃O₂* → C₂H₃O* + O* nothing was followed to the gas. Its products lie where the path ended, which may be far above their lowest places. So the molecule may decompose nearly as fast as it crosses that top.", "At the top of C₂H₃O₂* → CH₃* + CO₂ one of the face's Cu atoms is pulled 3.0 Å out of it. The top's energy includes that, so it isn't the reaction's on a flat face."]}}, "loss_by_H₂O": {"equation": "C₂H₃O₂* + H₂O → AcOH + OH*", "doubts": ["Some of these results are doubtful; see the notes after them."], "reaction_energy_with_the_by_product_in_the_gas_eV": {"r²SCAN+rVV10": 0.68, "rev-vdW-DF2": 0.58, "optB88-vdW": 0.72, "spread": "0.14 eV (21%)"}, "vibrations": "calculated", "log10_rate_per_molecule_per_second": {"r²SCAN+rVV10": [-0.4, 0.9, 1.3], "rev-vdW-DF2": [-1.0, -0.6, -0.3], "optB88-vdW": [-1.1, -0.4, -0.1], "spread": [0.7, 1.5, 1.6]}, "notes_on_the_results": {"doubts": ["This is of H₂O's binding. The face has rearranged under the bound molecule, in that 2 of its Cu–O bonds parted. The binding includes that, and no barrier to it was searched for."]}}}, "HfO₂": {"height_Å": 2.2, "bonds_to_the_face": {"C–Hf": {"for_each_molecule": 0.2, "mean_Å": 2.74}, "O–Hf": {"for_each_molecule": 2.4, "mean_Å": 2.26}}, "share_of_the_face_hidden_from_above": 0.95, "widest_opening_with_one_missing_Å": 1.4, "energy_of_adding_the_first_eV": {"r²SCAN+rVV10": -0.66, "rev-vdW-DF2": -0.55, "optB88-vdW": -0.63, "HSE06-D3(BJ)": -0.63, "ωB97M-V": -0.67, "spread": "0.12 eV (18%)"}, "loss_by_H₂O": {"equation": "C₂H₃O₂* + H₂O → AcOH + OH*", "doubts": ["Where a top has no imaginary vibration, its softest one is taken as the reaction's.", "Some of these results are doubtful; see the notes after them."], "reaction_energy_with_the_by_product_in_the_gas_eV": {"r²SCAN+rVV10": 0.88, "rev-vdW-DF2": 0.72, "optB88-vdW": 0.86, "ωB97M-V": 0.97}, "vibrations": "calculated", "log10_rate_per_molecule_per_second": {"r²SCAN+rVV10": [-5.6, -4.2, -3.2], "rev-vdW-DF2": [-6.4, -4.9, -3.8], "optB88-vdW": [-5.7, -4.3, -3.3], "HSE06-D3(BJ)": [-6.5, -5.0, -3.9], "ωB97M-V": [-6.0, -4.5, -3.5], "spread": [0.9, 0.7]}, "notes_on_the_results": {"doubts": ["Another proposed path, which might be lower, came to nothing in DFT.", "Its top has no imaginary vibration among the atoms that were moved, so it's very flat, or needs more of the face to move.", "The layer is crowded, in that its weakest molecule gains 0.8 eV less than a lone one in r²SCAN+rVV10. Any one molecule's loss can relieve that, so a fast loss may only thin the layer."]}}, "notes_on_the_results": {"doubts": ["At 200 °C, with the inhibitor at 100 Pa and what it gives off at 0.1 Pa, this layer's free energy is about 0.3 eV a cell above that of a layer of 7 molecules, by r²SCAN+rVV10 and a lone molecule's thermal terms. So it would fill only with more of the inhibitor, or less of that gas."]}}}, "precursor_on_a_full_layer": {"Cu(111)": {"cell": "1.48 nm², with 178 atoms in the slab and its layer, 2×2 k-points and a cutoff of 540 eV", "not_searched": ["The clean face's reaction HfCp₂Me₂ → C₁₂H₁₅Hf* + H*, by C–H scission wasn't searched here.", "The clean face's reaction HfCp₂Me₂ → Hf(C₅H₅)Me₂* + C₅H₅* wasn't searched here.", "The products of a reaction in which its Hf–C bond parts didn't keep their bonds as DFT relaxed them.", "The products of scission of its Hf–Me bond didn't keep their bonds as DFT relaxed them."], "whole_molecule": {"shortest_distances_Å": {"its H to an inhibitor's H": 2.21}, "height_of_its_Hf_above_the_undisturbed_layer's_highest_heavy_atom_Å": 4.3, "bader_charge_of_the_bound_molecule_e": 0.0, "binding_energy_eV": {"r²SCAN+rVV10": -0.46, "rev-vdW-DF2": -0.38, "optB88-vdW": -0.59, "spread": "0.21 eV (46%)"}, "vibrations": "estimated", "desorption": {"log10_rate_constant_per_second": {"r²SCAN+rVV10": ["at once", "at once", "at once"], "rev-vdW-DF2": ["at once", "at once", "at once"], "optB88-vdW": [12.1, "at once", "at once"]}}}, "fastest_reaction_by_r²SCAN+rVV10_at_250_C": {"equation": "[C₂H₃O₂]* + HfCp₂Me₂ → Me* + [C₂H₃O₂]Hf(C₅H₅)₂Me*, where the inhibitor's group is in square brackets", "doubts": ["Some of these results are doubtful; see the notes after them."], "sort": "an attack at the O that anchors the inhibitor, with a ligand going to the face's Cu", "lengths_at_its_top_Å": {"Hf–C, parting": 3.06, "Hf–O, forming": 2.12}, "reaction_energy_eV": {"r²SCAN+rVV10": -0.77, "rev-vdW-DF2": -0.55, "optB88-vdW": -0.79, "spread": "0.24 eV (31%)"}, "vibrations": "estimated", "log10_prefactor_per_second_at_250_C": 11.3, "notes_on_the_results": {"doubts": ["Its product is a neutral HfC₁₃H₁₆O₂ with no bond to the face or the layer, which could desorb. That wasn't calculated, so its rate isn't that of anything's staying, and leaves out any escape before that product falls back."]}}}, "HfO₂": {"cell": "1.19 nm², with 145 atoms in the slab and its layer, 1×1 k-points and a cutoff of 540 eV", "not_searched": ["The layer leaves no site for exchange of its Me with the face's O–H.", "The layer leaves no site for exchange of its C₅H₅ with the face's O–H.", "The clean face's reaction HfCp₂Me₂ → Hf(C₅H₅)₂Me* + Me* wasn't searched here."], "whole_molecule": {"shortest_distances_Å": {"its H to an inhibitor's O": 2.35}, "height_of_its_Hf_above_the_undisturbed_layer's_highest_heavy_atom_Å": 2.0, "bader_charge_of_the_bound_molecule_e": 0.01, "binding_energy_eV": {"r²SCAN+rVV10": -0.82, "rev-vdW-DF2": -0.71, "optB88-vdW": -1.02, "HSE06-D3(BJ)": -0.83, "ωB97M-V": -0.95, "spread": "0.31 eV (38%)"}, "vibrations": "estimated", "desorption": {"log10_prefactor_per_second_at_250_C": 17.8, "log10_rate_constant_per_second": {"r²SCAN+rVV10": [9.4, 11.0, 12.1], "rev-vdW-DF2": [10.7, 12.0, 12.9], "optB88-vdW": [7.0, 9.1, 10.5], "HSE06-D3(BJ)": [9.2, 10.9, 12.0], "ωB97M-V": [7.8, 9.8, 11.0], "spread": [3.7, 2.9, 2.4]}}}}}, "precursor_on_a_layer_with_one_molecule_missing": {"Cu(111)": {"cell": "1.48 nm², with 171 atoms in the slab and its layer, 2×2 k-points and a cutoff of 540 eV", "not_searched": ["The clean face's reaction HfCp₂Me₂ → C₁₂H₁₅Hf* + H*, by C–H scission wasn't searched here.", "The clean face's reaction HfCp₂Me₂ → Hf(C₅H₅)Me₂* + C₅H₅* wasn't searched here."], "whole_molecule": {"shortest_distances_Å": {"its H to an inhibitor's H": 2.07}, "height_of_its_Hf_above_the_undisturbed_layer's_highest_heavy_atom_Å": 3.2, "bader_charge_of_the_bound_molecule_e": 0.01, "binding_energy_eV": {"r²SCAN+rVV10": -0.59, "rev-vdW-DF2": -0.47, "optB88-vdW": -0.74, "spread": "0.27 eV (46%)"}, "vibrations": "estimated", "desorption": {"log10_rate_constant_per_second": {"r²SCAN+rVV10": [12.1, "at once", "at once"], "rev-vdW-DF2": ["at once", "at once", "at once"], "optB88-vdW": [10.3, 11.7, 12.7]}}}, "other_reactions": [{"equation": "HfCp₂Me₂ → HfC₁₁H₁₃* + CH₃*", "doubts": ["Some of these results are doubtful; see the notes after them."], "notes_on_the_results": {"doubts": ["Its saddle wasn't followed down to the reactants and the products.", "The search moved inhibitors by up to 2.7 Å across the face, and the energies include that. No barrier to those moves was calculated, so the layer may block more than this shows."]}}, {"equation": "HfCp₂Me₂ → Hf(C₅H₅)₂Me* + Me*", "doubts": ["Some of these results are doubtful; see the notes after them."], "notes_on_the_results": {"doubts": ["At 250 °C its product mostly falls back.", "Its saddle wasn't followed down to the reactants and the products.", "The search moved inhibitors by up to 2.2 Å across the face, and the energies include that. No barrier to those moves was calculated, so the layer may block more than this shows."]}}]}, "HfO₂": {"cell": "1.19 nm², with 140 atoms in the slab and its layer, 1×1 k-points and a cutoff of 540 eV", "not_searched": ["The clean face's reaction HfCp₂Me₂ → Hf(C₅H₅)₂Me* + Me* wasn't searched here."], "whole_molecule": {"shortest_distances_Å": {"its H to an inhibitor's O": 2.2}, "height_of_its_Hf_above_the_undisturbed_layer's_highest_heavy_atom_Å": 2.3, "bader_charge_of_the_bound_molecule_e": 0.0, "binding_energy_eV": {"r²SCAN+rVV10": -0.74, "rev-vdW-DF2": -0.63, "optB88-vdW": -0.92, "HSE06-D3(BJ)": -0.77, "ωB97M-V": -0.86, "spread": "0.29 eV (39%)"}, "vibrations": "estimated", "desorption": {"log10_prefactor_per_second_at_250_C": 17.8, "log10_rate_constant_per_second": {"r²SCAN+rVV10": [10.4, 11.8, 12.7], "rev-vdW-DF2": [11.6, 12.8, "at once"], "optB88-vdW": [8.1, 10.0, 11.2], "HSE06-D3(BJ)": [9.9, 11.5, 12.5], "ωB97M-V": [8.9, 10.6, 11.8], "spread": [3.5, 2.8, null]}}}, "fastest_reaction_by_r²SCAN+rVV10_at_250_C": {"equation": "O–H* + HfCp₂Me₂ → O–Hf(C₅H₅)₂Me* + CH₄", "doubts": ["Some of these results are doubtful; see the notes after them."], "sort": "exchange of its Me with the face's O–H", "lengths_at_its_top_Å": {"O–H, parting": 1.18, "Hf–C, parting": 2.59, "H–C, forming": 1.45, "Hf–O, forming": 2.19}, "reaction_energy_with_the_by_product_in_the_gas_eV": {"r²SCAN+rVV10": -1.38, "rev-vdW-DF2": -1.22, "optB88-vdW": -1.59, "HSE06-D3(BJ)": -1.26, "ωB97M-V": -1.44, "spread": "0.37 eV (27%)"}, "desorption_barrier_of_the_by_product_eV": {"r²SCAN+rVV10": 0.24, "rev-vdW-DF2": 0.21, "optB88-vdW": 0.31, "HSE06-D3(BJ)": 0.23, "ωB97M-V": 0.27, "spread": "0.10 eV (42%)"}, "vibrations": "calculated and estimated", "log10_prefactor_per_second_at_250_C": 11.6, "notes_on_the_results": {"doubts": ["Its saddle wasn't followed down to the reactants and the products.", "The search drew one of the face's own O atoms 2.8 Å up, and the energies include that. No barrier to that was calculated.", "The search drew one of the face's own O atoms 2.8 Å up in the products, and the energies include that. No barrier to that was calculated.", "Other bonds changed too, or an inhibitor was pushed up, and the energies include that."]}}, "other_reactions": [{"equation": "[C₂H₃O₂]* + HfCp₂Me₂ → Me* + [C₂H₃O₂]Hf(C₅H₅)₂Me*, where the inhibitor's group is in square brackets", "doubts": ["Some of these results are doubtful; see the notes after them."], "notes_on_the_results": {"doubts": ["At 250 °C its product mostly falls back.", "Its saddle wasn't followed down to the reactants and the products.", "Other bonds changed too, or an inhibitor was pushed up, and the energies include that."]}}]}}, "comparison": {"about": "These are calculated steps on ideal slabs, and no forecast of whether or where a film grows, even where the methods agree. A rule that we built on such steps called 22 of 50 published cases of selective deposition rightly (44%), where always saying “no selectivity” gets 25. What follows comes from the same states as the rates above. The precursor's uptake is how often an empty site gains it for at least a second. Where the bound molecule stays that long, every collision is assumed to count, less any that a calculated saddle before that state turns back. Otherwise it's the collisions times the chance of its likeliest reaction that leaves its central atom there. It has a range where a product can fall back or carry that atom off, or where the whole molecule, if it ignored its neighbours, would fill most sites but leaves within a second, as the further step that uses that state up takes a second or no time. Where r²SCAN+rVV10 has a by-product leave within that second, its calculated exit is the further step, and gives no range. By our own criterion the inhibitor stays where a lone molecule takes the layer's form within 100 s at 100 Pa, and then can't return to the gas within a second. A form that loses an H to a metal, or an acidic one to a bare metallic nitride's N or a metal's adsorbed O (whose hop to the metal is assumed), stays instead unless it's over 0.2 eV uphill in free energy, with that H adsorbed or gone as H₂ at 0.1 Pa, and always where we lack the H's energy. The layer is then taken to be complete, unless heat removes one of its molecules, or takes one over the top of a scission on a metal (other than a β hydrogen's), within a second, which may only thin it, and the precursor then has no rate. Nor has it where a form that wouldn't last crosses such a top, or loses one of two fragments other than H, sooner than it returns to the gas. Otherwise, where no form stays the surface is taken to be clean, though a few molecules may still break there, and where only another form does, whose layer wasn't calculated, the precursor has no rate. A layer is full by our own cut-off on what a further molecule gains, and a missing molecule's site is as it was before the inhibitor came. Further bonds, cross-links and reactions of a molecule's leftover ligands are left out, and only a few sorts of loss were searched. A form that has given off a by-product is assumed not to return, though on a hydroxylated oxide it might, by taking a neighbouring OH's proton.", "the_inhibitor's_fate": {"Cu(111)": {"note": "These leave out a possible way of decomposing, which wasn't searched.", "r²SCAN+rVV10": ["stays", "stays", "stays"], "rev-vdW-DF2": ["stays", "stays", "stays but may not fill its layer"], "optB88-vdW": ["stays", "stays", "stays"]}, "HfO₂": {"note": "These leave out its decomposition, which has no calculated rate.", "r²SCAN+rVV10": ["stays but may not fill its layer", "stays but may not fill its layer", "stays but may not fill its layer"], "rev-vdW-DF2": ["stays but may not fill its layer", "stays but may not fill its layer", "stays but may not fill its layer"], "optB88-vdW": ["stays", "stays", "stays"], "HSE06-D3(BJ)": ["stays but may not fill its layer", "stays but may not fill its layer", "stays but may not fill its layer"], "ωB97M-V": ["stays but may not fill its layer", "stays but may not fill its layer", "stays"]}}, "log10_of_the_precursor's_uptake_on_Cu(111)_over_that_on_HfO₂": {"without the inhibitor": {"r²SCAN+rVV10": ["-4.5 to -0.5", "-3.2 to -0.3", "-2.4 to -0.1"], "rev-vdW-DF2": ["-6.7 to -3.0", "-5.1 to -2.3", "-3.9 to -1.8"], "optB88-vdW": ["-9.4 to -4.0", "-6.0 to -3.1", "-4.7 to -2.5"], "spread": [4.9, 2.8, 2.4]}}, "at_250_C": {"the inhibitor": "By r²SCAN+rVV10, on Cu(111) the inhibitor stays, and on HfO₂ it stays but may not fill its layer. On Cu(111) the layer's form lasts only if the H that it loses is carried off. On Cu(111) H₂O removes a better-held molecule of the layer in about 10^-1 s (C₂H₃O₂* + H₂O → AcOH + OH*, +0.7 eV). What that leaves can differ from the calculated gap. On Cu(111) the layer may decompose far sooner than calculated, by a scission that wasn't searched. On HfO₂ the full layer's free energy is about 0.3 eV a cell above that of 7 of its 8 molecules, with its by-product at 0.1 Pa, so it may not fill. On HfO₂ no rate is given for the layer's loss by heat. The film's own surface is like HfO₂, so in this model further doses of the inhibitor would fare on the film as they do there.", "without the inhibitor": "By r²SCAN+rVV10, on Cu(111) the precursor is taken up by reacting (HfCp₂Me₂ → C₁₂H₁₅Hf* + H*, by C–H scission), at about 10^-2 s⁻¹, or at very roughly 10^1 s⁻¹ if the product of another path (HfCp₂Me₂ → Hf(C₅H₅)₂Me* + Me*), which can fall back, is used up at once. On Cu(111) that holds only if the H that it loses doesn't return, which is unlikely unless it reacts further, as the step is uphill in free energy even with that H gone as H₂. On HfO₂ the precursor is taken up by reacting (O–H* + HfCp₂Me₂ → O–Hf(C₅H₅)₂Me* + CH₄), at about 10^1 s⁻¹. Its calculated uptake is left undecided between the two by r²SCAN+rVV10, but at least tenfold faster on HfO₂ by rev-vdW-DF2 and optB88-vdW."}}, "run_times": {"about": "Measured hours of all the calculations that this pair draws on, most of which other records share. A card is a GPU.", "programs": ["dft", "dft", "PET-MAD-S 1.6.0", "dft-python", "simple-dftd3 1.7"], "r²SCAN+rVV10": {"core_hours": 2495.67, "card_hours": 0.21}, "rev-vdW-DF2": {"core_hours": 291.54}, "optB88-vdW": {"core_hours": 284.44}, "HSE06-D3(BJ)": {"core_hours": 66.72, "card_hours": 0.25}, "ωB97M-V": {"core_hours": 255.94, "card_hours": 0.53}, "searches, and other runs": {"core_hours": 1174.45, "card_hours": 0.44}}}